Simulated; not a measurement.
{"formula": "HfZnSi", "space_group": "Pnma", "property": "optical response and colour of a metal", "method": {"name": "r²SCAN", "program": "dft", "known_error": "In our tests on 21 metals, its reflectance near 633 nm missed the measured one by 4 percentage points in the median, but by 19 to 28 in copper, TiN and AuAl₂, and in an earlier test by 38 in VN."}, "notes": ["The spectrum is that of independent particles, without local fields or spin–orbit coupling. The free electrons' damping isn't calculated, but taken as 0.1 eV. The transitions between bands are smeared by 0.1 eV, and their lifetimes, which would smooth peaks and dips, are left out.", "A reflectance is a flat surface's at normal incidence, and the colour is that of its mirror reflection in daylight. They and ε are means over polarisations. The film is free-standing and has that mean ε, and the sunlight is AM1.5G. The sphere is far smaller than the wavelength, and a value for a range is a mean over photon energy. The dip is the lowest clear local minimum from 390 to 750 nm, and its place is only rough.", "The lowest plasmon is taken as the first energy at which ε₁ rises through zero with an ε₂ under 2, or under 5 if that zero is sharp. The strongest peak of energy loss can lie far higher. Over 8 eV ε₁ often grazes zero, so the plasmon can be many eV wide, and another zero could have counted. Its energy hasn't been tested against measurement."], "structure": {"cell": {"a": 6.435, "b": 3.848, "c": 7.68}, "sites": [["Hf", "4c", 0.0133, 0.25, 0.1748], ["Zn", "4c", 0.1701, 0.25, 0.5798], ["Si", "4c", 0.2802, 0.25, 0.8869]], "relaxed_in": "r²SCAN", "starting_structure": "a calculated one from the Alexandria database"}, "values": {"unscreened_plasma_energy_of_free_electrons_eV": 2.68, "least_unscreened_plasma_energy_over_polarisations_eV": 2.56, "polarisation_of_plasmon_and_onset": "none, as they are those of the mean ε", "lowest_plasmon_eV": 17.83, "interband_onset_eV": null, "reflectance_percent": {"450 nm": 48, "550 nm": 52, "633 nm": 54, "650 nm": 54}, "permittivity_at_633_nm": {"ε1": 4.3, "ε2": 24}, "dip_in_reflectance": {"wavelength_nm": 410, "reflectance_percent": 47}, "interband_ε2": {"0.5 eV": 66, "0.75 eV": 45, "1 eV": 40, "1.25 eV": 32, "1.5 eV": 26, "2 eV": 23, "3 eV": 16, "5 eV": 12}, "colour_CIELAB": {"L*": 77, "a*": 0, "b*": 4, "C*": 4}, "sunlight_absorbed_by_an_opaque_piece_percent": 44, "daylight_through_a_10_nm_film_percent": 21, "width_of_hyperbolic_range_eV": 0.0, "absorption_of_a_small_sphere_in_water_um2_per_um3": {"400 to 700 nm": 12, "700 to 1350 nm": 4.5}, "mean_interband_ε2_from_800_to_2500_nm": 40}, "ground_state": {"method": "r²SCAN", "program": "dft", "energy_above_hull_meV_per_atom": 67, "magnetic_order": "none"}, "notes_on_the_results": {"notes": ["The free electrons' plasma energy is 2.68 eV (2.7 along a, 2.6 along b and 2.7 along c). The mean ε₁ first rises through zero at 0.31 eV, but with an ε₂ of 95 that is too damped to count as a plasmon. The lowest zero that is sharp, or has little loss, is the plasmon at 17.83 eV.", "The mean ε₂ of the transitions between bands is already over 1 at 0.3 eV, the lowest energy that is looked at, so no onset is given. A clear window, in which it stays under 1 just above the plasmon, is looked for only where the plasmon lies under 5 eV.", "At 633 nm, by axis, ε is −1.1 + 23i along a, 8.7 + 20i along b and 5.2 + 28i along c. Depending on the polarisation, it reflects 57% along a, 49% along b and 56% along c, a contrast of 8 points.", "The absorption of a small sphere of it in water has no strong, clear peak between 0.5 and 5 eV, but rises to 44 μm² per μm³ by 5 eV. The sphere's plasmon needs ε₁ near −3.5 and a small ε₂.", "From 2.16 eV to 2.96 eV, ε₁ is negative for one polarisation and positive for another, and that is the widest of several such stretches. But to count as hyperbolic it has to be larger in size than ε₂ in both, and no such range is 0.05 eV wide. Within that stretch it comes nearest at 2.64 eV, where ε is 3.5 + 15i along a, 6.8 + 18i along b and −1.8 + 19i along c."]}, "run_times": {"this_property": ["r²SCAN single point with independent-particle optics (12 atoms, 320 k-points, 160-point k-mesh for the optics, 163 bands, k·p interpolation between the k-points): 3.8 min on 4 vCPUs (Intel Xeon)."]}}